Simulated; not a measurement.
{"series": "added H (1/2 for each (1×1) cell), on bare fcc (110) faces of the class: metal", "what_changes": "the material, and with it the slab's cell and thickness", "about": "These values are gathered from the members' own records, and the series may have further members that aren't given here. A pair of members is compared in the methods that have both. The methods disagree on it if two put it in opposite orders, each by more than any stated margin, and it's otherwise too close to tell if one is within that margin. Signs are counted likewise. A percentage is null where the mean size is within the margin. Agreement between methods doesn't show that they're right.", "quantities": [{"quantity": "the mean energy of 1/2 H₂(g) → H(surface), in eV", "methods_and_checks": [{"for": ["bare Al(110), at 4.4 per nm²", "bare Cu(110), at 5.6 per nm²"], "about": "r²SCAN+rVV10, on the lowest structures that a search on learned potentials and DFT's relaxations found. A mean or a change counts from the starting surface. RPBE and rev-vdW-DF2 are single points on the r²SCAN+rVV10 structures and lattice, and of those only rev-vdW-DF2 has dispersion. The cell keeps the untreated lattice, so a modified layer can be strained. Energies have no zero-point, thermal or spin–orbit terms, and none is a barrier. Against measurements, r²SCAN+rVV10 overbound atoms on metals by a mean 12% of their bonds (28% for halogens), where RPBE erred by 5%, and its shifts of levels were off by 38%. Both missed our marks."}, {"for": ["bare Ni(110), at 5.9 per nm²"], "about": "r²SCAN+rVV10, on the lowest structures that a search on learned potentials and DFT's relaxations found. A mean or a change counts from the starting surface. The cell keeps the untreated lattice, so a modified layer can be strained. Energies have no zero-point, thermal or spin–orbit terms, and none is a barrier. Against measurements, r²SCAN+rVV10 overbound atoms on metals by a mean 12% of their bonds (28% for halogens), where RPBE erred by 5%, and its shifts of levels were off by 38%. Both missed our marks."}], "members": [{"member": "bare Al(110), at 4.4 per nm²", "note": "Back bonds broken in the cell: 6. Added atoms that lie beneath a neighbour: 0. Atoms other than H, N, O, S and halogens that lie over 1.2 Å from the starting places that they best match: 1 Al (up to 4.9 Å; 1 lifted by over 1.5 Å, and at most 1.5). New bonds among the surface's own atoms: 4 Al–Al.", "r²SCAN+rVV10": 0.0, "RPBE": 0.11, "rev-vdW-DF2": 0.03}, {"member": "bare Cu(110), at 5.6 per nm²", "note": "The added atoms lie on the surface, and break none of its back bonds.", "r²SCAN+rVV10": -0.31, "RPBE": -0.01, "rev-vdW-DF2": -0.16}, {"member": "bare Ni(110), at 5.9 per nm²", "note": "The added atoms lie on the surface, and break none of its back bonds. Its own record lists a doubt.", "r²SCAN+rVV10": -0.52, "rev-vdW-DF2": -0.44}]}, {"quantity": "the change of the work function, in eV", "methods_and_checks": [{"for": ["bare Al(110), at 4.4 per nm²"], "about": "r²SCAN+rVV10, on the lowest structures that a search on learned potentials and DFT's relaxations found. A mean or a change counts from the starting surface. RPBE and rev-vdW-DF2 are single points on the r²SCAN+rVV10 structures and lattice, and of those only rev-vdW-DF2 has dispersion. The cell keeps the untreated lattice, so a modified layer can be strained. Energies have no zero-point, thermal or spin–orbit terms, and none is a barrier. Against measurements, r²SCAN+rVV10 overbound atoms on metals by a mean 12% of their bonds (28% for halogens), where RPBE erred by 5%, and its shifts of levels were off by 38%. Both missed our marks. A rebuilt layer's shift of levels depends on the structure that its search ended in, which all the methods share. In 76 such layers a second search moved it by a mean 22% (0.24 eV) in r²SCAN+rVV10, and by up to 2 eV, with a change of sign. It moved 78 plain overlayers' shifts by a mean 4%, and seven of those by 0.05 to 0.5 eV."}, {"for": ["bare Cu(110), at 5.6 per nm²"], "about": "r²SCAN+rVV10, on the lowest structures that a search on learned potentials and DFT's relaxations found. A mean or a change counts from the starting surface. RPBE and rev-vdW-DF2 are single points on the r²SCAN+rVV10 structures and lattice, and of those only rev-vdW-DF2 has dispersion. The cell keeps the untreated lattice, so a modified layer can be strained. Energies have no zero-point, thermal or spin–orbit terms, and none is a barrier. Against measurements, r²SCAN+rVV10 overbound atoms on metals by a mean 12% of their bonds (28% for halogens), where RPBE erred by 5%, and its shifts of levels were off by 38%. Both missed our marks."}, {"for": ["bare Ni(110), at 5.9 per nm²"], "about": "r²SCAN+rVV10, on the lowest structures that a search on learned potentials and DFT's relaxations found. A mean or a change counts from the starting surface. The cell keeps the untreated lattice, so a modified layer can be strained. Energies have no zero-point, thermal or spin–orbit terms, and none is a barrier. Against measurements, r²SCAN+rVV10 overbound atoms on metals by a mean 12% of their bonds (28% for halogens), where RPBE erred by 5%, and its shifts of levels were off by 38%. Both missed our marks."}], "members": [{"member": "bare Al(110), at 4.4 per nm²", "r²SCAN+rVV10": 0.4, "RPBE": 0.4, "rev-vdW-DF2": 0.38}, {"member": "bare Cu(110), at 5.6 per nm²", "r²SCAN+rVV10": 0.15, "RPBE": 0.15, "rev-vdW-DF2": 0.12}, {"member": "bare Ni(110), at 5.9 per nm²", "note": "Its own record lists a doubt.", "r²SCAN+rVV10": 0.11, "RPBE": 0.07, "rev-vdW-DF2": 0.06}], "agreement": {"margin": 0.03, "RPBE against r²SCAN+rVV10": {"on_each_member's_sign": {"agree": 3, "disagree": 0}, "on_each_pair's_order": {"agree": 3, "disagree": 0}, "mean_difference": -0.0133, "mean_absolute_difference_as_percent_of_the_mean_size": 6.1, "mean_absolute_difference_in_changes_between_members_as_percent_of_their_mean_size": 13.8}, "rev-vdW-DF2 against r²SCAN+rVV10": {"on_each_member's_sign": {"agree": 3, "disagree": 0}, "on_each_pair's_order": {"agree": 3, "disagree": 0}, "mean_difference": -0.0333, "mean_absolute_difference_as_percent_of_the_mean_size": 15.2, "mean_absolute_difference_in_changes_between_members_as_percent_of_their_mean_size": 10.3}}}]}